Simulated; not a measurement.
{"formula": "CaPd3Al", "space_group": "Cm", "property": "plasma frequency and Fermi velocity", "method": {"name": "r²SCAN", "program": "The DFT code and BoltzTraP2 26.3.1", "known_error": "In our tests on 28 metals, its plasma frequencies missed the measured ones by 13% in the median and were mostly too high, most of all in the magnets Fe and FeSn, at 1.7 and 2.6 times the measured."}, "notes": ["BoltzTraP2 interpolated the bands from 826 irreducible k-points. The sums over the Fermi surface are at 300 K, without spin–orbit coupling. The plasma frequency is Drude's, unscreened. All electrons are taken to have one mean free path λ, which isn't calculated. Correlations that make electrons heavier are left out."], "structure": {"cell": {"a": 9.935, "b": 5.743, "c": 7.691, "beta": 124.84}, "sites": [["Ca", "2a", 0, 0, 0], ["Ca", "2a", 0.0927, 0, 0.5666], ["Pd", "2a", 0.4124, 0, 0.9496], ["Pd", "2a", 0.5891, 0, 0.5344], ["Pd", "4b", 0.328, 0.2415, 0.1817], ["Pd", "4b", 0.3614, 0.2368, 0.5905], ["Al", "2a", 0.6272, 0, 0.8783], ["Al", "2a", 0.6792, 0, 0.2876]], "relaxed_in": "r²SCAN", "starting_structure": "a calculated one from the Alexandria database"}, "values": {"plasma_frequency_eV": 3.85, "rms_fermi_velocity_1e5_m_per_s": 6.13, "resistivity_times_mean_free_path_1e-16_ohm_m2": 21.2, "lowest_plasma_frequency_eV": 3.32, "highest_plasma_frequency_eV": 4.68, "resistivity_times_mean_free_path_along_best_axis_1e-16_ohm_m2": 15.1, "resistivity_times_mean_free_path_along_worst_axis_1e-16_ohm_m2": 26.7}, "ground_state": {"method": "r²SCAN", "program": "dft", "energy_above_hull_meV_per_atom": 84, "magnetic_order": "none"}, "notes_on_the_results": {"notes": ["The plasma frequency is 4.68 eV at 3° from the normal to the ab plane, 3.41 along b and 3.32 at 3° from a, with a root mean square of 3.85. On their own k-mesh, these sums have 0.27 states per eV and atom at the Fermi level.", "The resistivity times λ is 15.1 × 10⁻¹⁶ Ω m² at 2° from the normal to the ab plane, 26.4 along b and 26.7 at 2° from a, with a harmonic mean of 21.2."]}, "run_times": {"this_property": ["r²SCAN single point with band energies, 5 runs (10 atoms, 245 k-points): from 17 s (bands at 114 k-points) to 33 s (bands at 320 k-points) on 16 vCPUs (AMD EPYC), summing to 2.2 min.", "BoltzTraP2, band interpolation and Boltzmann transport, 3 runs (10 atoms, 4 bands): from 7 s (114 irreducible k-points) to 8 s (311 irreducible k-points) on 4 vCPUs (Intel Xeon), summing to 22 s.", "Together these used 36 vCPU-minutes."]}}